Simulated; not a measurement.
{"formula": "C23H15BrO", "space_group": "P2_1", "property": "Bader charges", "method": {"name": "r²SCAN+rVV10, with Bader's analysis of the density", "program": "our DFT code", "known_error": "In our tests on over 100 crystals, our DFT code's and VASP's mean charges of an element differed by 0.01 e in the median, and by about 0.3 e at most, in perchlorates, where our DFT code's match a calculation with all the electrons."}, "notes": ["Sites are numbered by element in the order of the structure's list, and are given only where an element's atoms differ by 0.05 e or more.", "A Bader charge is not an oxidation state: in a salt it's usually smaller, and in an alloy it also counts how the atoms share the space.", "Our own script averages the atoms' charges, and gives any maximum of the density on a bond between two like atoms of a non-metal or metalloid to those atoms.", "The remaining notes are on the crystal's structure and ground state.", "In a crystal of molecules, the gap in r²SCAN+rVV10 was typically 35 to 45% narrower than by G₀W₀ in our tests."], "structure": {"cell": {"a": 11.134, "b": 6.162, "c": 12.448, "beta": 113.11}, "sites": [["C", "2a", 0.0024, 0, 0.2799], ["C", "2a", 0.0091, 0.3655, 0.3528], ["C", "2a", 0.0429, 0.0301, 0.5979], ["C", "2a", 0.0643, 0.6729, 0.6932], ["C", "2a", 0.0838, 0.5759, 0.0572], ["C", "2a", 0.1294, 0.0202, 0.2898], ["C", "2a", 0.1379, 0.385, 0.3584], ["C", "2a", 0.1564, 0.9956, 0.5841], ["C", "2a", 0.1975, 0.2159, 0.3268], ["C", "2a", 0.1955, 0.6535, 0.696], ["C", "2a", 0.2251, 0.3257, 0.0202], ["C", "2a", 0.2273, 0.447, 0.9277], ["C", "2a", 0.2311, 0.8043, 0.6277], ["C", "2a", 0.2871, 0.4835, 0.7541], ["C", "2a", 0.2893, 0.368, 0.8561], ["C", "2a", 0.2912, 0.125, 0.0491], ["C", "2a", 0.339, 0.7618, 0.5978], ["C", "2a", 0.3594, 0.0522, 0.9855], ["C", "2a", 0.3625, 0.1724, 0.8899], ["C", "2a", 0.3861, 0.4333, 0.712], ["C", "2a", 0.4088, 0.5749, 0.6323], ["C", "2a", 0.4452, 0.1067, 0.8336], ["C", "2a", 0.4608, 0.2404, 0.7533], ["H", "2a", 0.0138, 0.676, 0.4357], ["H", "2a", 0.0112, 0.5675, 0.9674], ["H", "2a", 0.0462, 0.3458, 0.7467], ["H", "2a", 0.0348, 0.5852, 0.1176], ["H", "2a", 0.1448, 0.7199, 0.0671], ["H", "2a", 0.1774, 0.8826, 0.2695], ["H", "2a", 0.1904, 0.5345, 0.3933], ["H", "2a", 0.1917, 0.112, 0.5381], ["H", "2a", 0.1791, 0.6025, 0.9081], ["H", "2a", 0.2965, 0.2319, 0.3317], ["H", "2a", 0.2893, 0.035, 0.1233], ["H", "2a", 0.3613, 0.877, 0.5423], ["H", "2a", 0.4141, 0.9018, 0.0091], ["H", "2a", 0.4848, 0.5356, 0.6018], ["H", "2a", 0.4999, 0.9567, 0.86], ["O", "2a", 0.161, 0.3843, 0.088], ["Br", "2a", 0.4121, 0.6598, 0.3072]], "relaxed_in": "r²SCAN+rVV10", "starting_structure": "a measured one from the Crystallography Open Database"}, "values": {"mean_charges_e": {"C": 0.02, "H": 0.06, "O": -1.16, "Br": -0.11}, "charges_of_unlike_sites_e": {"C1": -0.04, "C2": -0.02, "C3": -0.04, "C4": -0.02, "C5": 0.46, "C6": -0.04, "C7": -0.05, "C8": -0.04, "C9": -0.03, "C10": -0.01, "C11": 0.52, "C12": -0.02, "C13": -0.02, "C14": 0.0, "C15": -0.01, "C16": -0.03, "C17": -0.03, "C18": -0.03, "C19": -0.01, "C20": 0.01, "C21": -0.03, "C22": 0.03, "C23": -0.13, "H1": 0.07, "H2": 0.05, "H3": 0.06, "H4": 0.05, "H5": 0.03, "H6": 0.04, "H7": 0.05, "H8": 0.07, "H9": 0.07, "H10": 0.05, "H11": 0.06, "H12": 0.06, "H13": 0.07, "H14": 0.06, "H15": 0.09}, "mean_basin_volumes_Å3": {"C": 10.5, "H": 6.5, "O": 13.3, "Br": 35.4}}, "ground_state": {"method": "r²SCAN+rVV10", "program": "our DFT code", "energy_above_hull_meV_per_atom": 186, "magnetic_order": "none"}, "run_times": {"this_property": ["Our DFT code, r²SCAN+rVV10 single point with Bader charges (80 atoms, 54 k-points): 46 s on 16 vCPUs (AMD EPYC)."]}}